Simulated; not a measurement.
{"material": "amorphous Zr₅₄La₄₆ oxide", "family": "amorphous high-κ oxides", "design": {"base": "Zr", "second": "La", "second_percent": 46, "third": null, "third_percent": 0, "fourth": null, "fourth_percent": 0, "nitrogen": 0}, "nominal_atomic_percent": {"La": 16.61, "O": 63.9, "Zr": 19.49}, "method": "One cell of this glass, which learned potentials quenched from the melt and DFT then relaxed. One cell's values scatter about the glass's. Springs kept the hot anions from pairing. So fast a quench leaves more disorder than a real glass has, and the composition may really crystallise or unmix. VASP then calculated the cells in r²SCAN+rVV10 at one k-point, without spin. A cell counts as relaxed if no force is over 0.15 eV/Å. A learned potential proposes how the ions follow a strain or a field, and directions in which it slides are pinned. That can leave one cell's modulus a fifth too high. The moduli are Voigt's averages, an upper bound. Neighbours are counted within 1.32 times the cation's usual distance to its three nearest anions, and their means are over the cations. The mean bond length averages each kind of bond's median. The formation energy is from the elements' crystals and molecules, whose runs had their own cutoff and k-meshes, with no correction. The electrons' responses are plain r²SCAN's. The spectrum is of independent electrons on a finer mesh, with the empty bands raised by HSE06's shift. Tauc's line is fitted where α is 30,000 to 200,000 per cm, and no gap is given where it ends well below the cells' lowest transitions. The index is at 633 nm, from ε∞ in a finite field, with that spectrum's dispersion.", "check_against_measurements": {"summary": "Against measurements on dense films and bulk glasses of oxides and oxynitrides, this method's mean error, and its root-mean-square error in a change, were: density 1% low and 5% (45 cases); Young's modulus 18% low and 21% (29 cases); index 1% high and 3% (34 cases); dielectric constant κ 3% low and 37% (76 cases); Tauc gap 13% low and 23% (31 cases, and 1 with no value). Over amorphous materials of all sorts, they were 1% high and 2% for 50 bond lengths, and 1% high and 13% for 53 coordination numbers. No formation energy or thermal conductivity was compared.", "properties": {"density": {"bar": "met", "least_change_taken_as_resolved": "12%"}, "Young's modulus": {"bar": "missed, with an error in a change of 21% (23% among films), against a bar of 11% and 64% for predicting no change", "least_change_taken_as_resolved": "26%"}, "refractive index": {"bar": "missed, with an error in a change of 4.1% among films, against a bar of 3.5% and 19% for predicting no change", "least_change_taken_as_resolved": "7%"}, "dielectric constant κ": {"bar": "missed, with an error in a change of 37% (45% among films), against a bar of 15% and 90% for predicting no change", "least_change_taken_as_resolved": "57%"}, "Tauc gap": {"bar": "missed, with an error in a change of 23%, against a bar of 9% and 39% for predicting no change", "least_change_taken_as_resolved": "26%"}, "mean bond length": {"bar": "missed, with an error in a change of 2.7% among films, against a bar of 2% and 22% for predicting no change", "least_change_taken_as_resolved": "4%"}, "mean coordination number": {"bar": "missed, with an error in a change of 13% (15% among films), against a bar of 10% and 69% for predicting no change", "least_change_taken_as_resolved": "17%"}}}, "known_limit": "In the comparison with measurements, five of nine films with much La or Zr had a calculated κ of 1.6 to 1.8 times the measured one, though two of LaLuO₃ had a third too little. So a rise in κ that comes from adding either may not be real.", "atoms_in_the_cell": {"La": 16, "O": 62, "Zr": 19}, "density_g_per_cm3": 5.844, "youngs_modulus_gpa": 88.145, "mean_coordination": 6.486, "mean_bond_length_angstrom": 2.304, "formation_energy_ev_per_atom": -3.696, "bulk_modulus_gpa": 100.206, "shear_modulus_gpa": 32.564, "failures": [], "structure_from_the_learned_potential": {"cubic_cell_side_angstrom": 11.215, "positions_angstrom": {"La": [[2.543, 6.219, 0.861], [8.59, 0.885, 3.016], [4.179, 3.182, 3.139], [10.196, 0.375, 8.227], [2.568, 5.242, 8.116], [10.016, 6.276, 7.838], [8.218, 5.317, 4.121], [4.511, 3.129, 10.537], [10.558, 9.046, 2.408], [0.345, 6.617, 4.577], [7.925, 8.915, 5.763], [9.613, 5.995, 0.735], [2.532, 1.183, 8.107], [6.499, 8.678, 2.345], [7.185, 4.496, 8.642], [4.799, 6.729, 5.049]], "O": [[1.47, 10.178, 1.544], [0.634, 8.087, 7.877], [1.92, 7.4, 2.784], [5.574, 8.732, 9.664], [7.536, 1.487, 1.005], [4.585, 1.655, 1.196], [0.638, 5.296, 6.56], [9.61, 7.286, 5.809], [0.562, 5.891, 9.573], [8.31, 1.711, 9.132], [2.635, 0.278, 10.534], [5.383, 5.337, 7.203], [1.985, 3.626, 3.625], [8.04, 10.122, 8.557], [9.997, 11.049, 1.312], [5.283, 5.668, 9.915], [5.878, 8.063, 6.57], [7.58, 5.148, 1.949], [9.58, 4.326, 10.085], [10.773, 1.852, 10.327], [0.55, 4.61, 1.051], [2.987, 0.207, 3.442], [0.842, 10.828, 6.902], [10.804, 4.296, 4.187], [0.005, 1.411, 3.808], [4.131, 2.913, 8.179], [1.206, 3.154, 8.453], [4.792, 1.852, 5.015], [4.455, 10.134, 0.856], [3.062, 4.313, 5.997], [4.626, 9.021, 3.856], [2.538, 8.145, 10.488], [2.122, 1.815, 5.906], [1.48, 1.808, 1.279], [7.51, 6.963, 8.577], [9.652, 7.844, 9.832], [3.036, 10.299, 5.548], [8.579, 9.75, 3.628], [8.201, 2.798, 4.339], [6.129, 11.155, 2.996], [5.996, 10.871, 6.356], [6.705, 2.547, 7.15], [6.927, 3.737, 10.809], [0.131, 10.221, 9.921], [2.547, 4.338, 10.426], [8.639, 4.563, 6.766], [4.429, 4.49, 1.245], [0.697, 9.579, 4.273], [2.476, 7.75, 5.299], [7.365, 9.902, 0.354], [3.445, 7.444, 7.821], [4.922, 7.054, 1.615], [5.535, 4.517, 4.56], [9.73, 2.828, 1.557], [0.156, 7.588, 0.647], [3.284, 10.146, 8.278], [7.483, 7.216, 0.3], [8.535, 0.561, 6.574], [9.849, 6.784, 2.923], [5.638, 0.568, 9.777], [10.66, 2.339, 6.506], [6.939, 7.297, 4.221]], "Zr": [[6.859, 0.527, 7.996], [0.521, 3.861, 10.212], [4.902, 11.068, 4.678], [6.108, 0.24, 0.531], [3.011, 0.356, 1.413], [0.291, 3.133, 2.531], [6.081, 5.694, 0.718], [5.426, 7.196, 8.292], [2.24, 8.951, 6.981], [4.918, 3.459, 6.301], [8.691, 2.602, 6.182], [0.468, 8.188, 9.981], [2.608, 9.052, 3.631], [8.712, 2.597, 10.979], [1.23, 0.29, 4.973], [3.779, 9.63, 10.134], [0.988, 3.51, 5.622], [0.324, 0.312, 0.26], [7.763, 8.587, 9.985]]}}, "structure_relaxed_by_dft": {"cubic_cell_side_angstrom": 11.202, "positions_angstrom": {"La": [[2.551, 6.217, 0.843], [8.578, 0.886, 3.013], [4.164, 3.197, 3.128], [10.153, 0.324, 8.205], [2.598, 5.251, 8.121], [10.019, 6.272, 7.844], [8.199, 5.311, 4.128], [4.506, 3.085, 10.518], [10.53, 9.056, 2.404], [0.344, 6.624, 4.574], [7.924, 8.912, 5.764], [9.612, 5.99, 0.74], [2.463, 1.199, 8.118], [6.483, 8.641, 2.34], [7.182, 4.467, 8.623], [4.781, 6.736, 5.082]], "O": [[1.471, 10.168, 1.554], [0.644, 8.078, 7.882], [1.962, 7.35, 2.787], [5.582, 8.729, 9.656], [7.532, 1.499, 0.99], [4.589, 1.656, 1.216], [0.643, 5.33, 6.553], [9.596, 7.275, 5.815], [0.59, 5.899, 9.594], [8.293, 1.716, 9.1], [2.626, 0.303, 10.533], [5.373, 5.32, 7.204], [1.978, 3.633, 3.641], [8.03, 10.1, 8.537], [9.983, 11.049, 1.293], [5.247, 5.66, 9.896], [5.905, 8.049, 6.584], [7.569, 5.131, 1.947], [9.562, 4.338, 10.052], [10.774, 1.848, 10.279], [0.561, 4.611, 1.049], [2.966, 0.227, 3.446], [0.831, 10.801, 6.893], [10.79, 4.29, 4.211], [11.185, 1.391, 3.765], [4.123, 2.869, 8.163], [1.172, 3.226, 8.381], [4.797, 1.854, 4.985], [4.442, 10.125, 0.859], [3.055, 4.317, 6.007], [4.614, 9.016, 3.851], [2.56, 8.155, 10.463], [2.14, 1.808, 5.893], [1.481, 1.818, 1.281], [7.519, 6.937, 8.581], [9.654, 7.843, 9.837], [3.023, 10.283, 5.53], [8.575, 9.756, 3.632], [8.198, 2.788, 4.338], [6.122, 11.142, 2.973], [5.946, 10.864, 6.362], [6.69, 2.532, 7.135], [6.917, 3.742, 10.801], [0.143, 10.217, 9.91], [2.539, 4.276, 10.402], [8.655, 4.526, 6.775], [4.412, 4.485, 1.232], [0.689, 9.559, 4.265], [2.47, 7.742, 5.288], [7.379, 9.885, 0.367], [3.472, 7.446, 7.779], [4.904, 7.036, 1.6], [5.519, 4.521, 4.56], [9.733, 2.855, 1.524], [0.172, 7.588, 0.658], [3.272, 10.165, 8.262], [7.472, 7.204, 0.311], [8.495, 0.535, 6.545], [9.811, 6.789, 2.914], [5.62, 0.548, 9.791], [10.672, 2.254, 6.466], [6.926, 7.295, 4.22]], "Zr": [[6.824, 0.516, 7.993], [0.517, 3.866, 10.193], [4.874, 11.056, 4.669], [6.114, 0.227, 0.569], [3.007, 0.364, 1.423], [0.291, 3.136, 2.543], [6.075, 5.667, 0.71], [5.438, 7.177, 8.309], [2.237, 8.95, 6.973], [4.911, 3.44, 6.286], [8.696, 2.575, 6.178], [0.488, 8.188, 9.979], [2.596, 9.042, 3.606], [8.705, 2.597, 10.954], [1.21, 0.303, 4.968], [3.801, 9.652, 10.111], [0.991, 3.522, 5.659], [0.334, 0.326, 0.254], [7.768, 8.577, 9.983]]}}, "run_times": ["melt and quench on the learned potential PET-MAD-S 1.6 (with VASP's single points, to correct its pressure), 6 runs (97 atoms): 7,122 to 10,322 s each on 4 vCPUs (AMD EPYC).", "r²SCAN+rVV10 relaxation in VASP, 6 runs (97 atoms): 378 to 1,257 s each on 16 vCPUs (AMD EPYC, Intel Xeon).", "r²SCAN response to a field in VASP, 4 runs (97 atoms): 1,916 to 4,504 s each on 16 vCPUs (AMD EPYC, Intel Xeon).", "r²SCAN+rVV10 force constants in VASP, 4 runs (97 atoms): 685 to 1,933 s each on 16 vCPUs (AMD EPYC, Intel Xeon).", "r²SCAN+rVV10 elastic constants in VASP, 6 runs (97 atoms): 959 to 2,558 s each on 16 vCPUs (AMD EPYC, Intel Xeon).", "HSE06 levels in VASP, 4 runs (97 atoms): 338 to 555 s each on 16 vCPUs (AMD EPYC, Intel Xeon).", "r²SCAN optical spectrum in VASP, 4 runs (97 atoms): 772 to 1,890 s each on 16 vCPUs (AMD EPYC, Intel Xeon)."]}